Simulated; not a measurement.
{"material": "amorphous Ge₂₆As₁₉Sn₅Te₅₀", "nominal_atomic_percent": {"As": 19.0, "Ge": 26.0, "Sn": 5.0, "Te": 50.0}, "how_its_cells_were_made": "A learned potential (a NEP) cooled 6 melts of about 100 atoms (starting temperature 1200 K) at 0.7 K/ps, under 0.3 GPa, and another, PET-MAD, annealed them. VASP, in r²SCAN+rVV10 without spin, then relaxed each glass's atoms and volume at 0 K. The melts were cooled under a load, which was chosen to bring six trial glasses near their measured densities. So fast a quench leaves more disorder than a real glass has, and the composition may really crystallise or unmix.", "cell": "Number 4 of 6. One cell's values scatter about the glass's.", "atoms_in_the_cell": {"As": 20, "Ge": 27, "Sn": 5, "Te": 52}, "structure": {"method": "A learned potential's quench, last relaxed in r²SCAN+rVV10 by our DFT code.", "cubic_cell_side_angstrom": 14.907, "positions_angstrom": {"As": [[3.48, 4.25, 5.75], [6.19, 0.12, 10.0], [6.19, 2.12, 1.8], [12.71, 8.51, 9.96], [0.75, 1.08, 10.37], [6.18, 13.65, 12.09], [12.3, 10.88, 9.42], [7.09, 7.24, 2.8], [12.85, 12.72, 2.42], [13.15, 0.53, 5.74], [10.25, 11.0, 8.02], [1.27, 5.81, 1.32], [9.6, 13.05, 9.25], [7.94, 5.23, 9.06], [13.1, 14.59, 8.08], [9.64, 10.55, 1.78], [10.88, 11.79, 3.55], [11.32, 11.59, 11.69], [8.62, 9.69, 9.36], [7.93, 1.66, 10.87]], "Ge": [[2.8, 7.23, 10.94], [14.33, 3.48, 7.59], [4.72, 7.3, 14.24], [13.63, 1.78, 9.26], [12.24, 9.31, 12.29], [5.99, 4.4, 5.91], [5.95, 12.12, 4.48], [10.69, 14.85, 8.01], [9.89, 1.89, 9.3], [3.86, 12.84, 6.69], [12.53, 10.16, 4.44], [4.56, 13.7, 0.58], [8.84, 8.95, 3.54], [12.2, 0.06, 1.69], [1.91, 10.91, 4.42], [14.28, 2.54, 0.17], [1.17, 10.44, 12.42], [7.3, 13.43, 8.44], [13.9, 13.3, 4.69], [3.48, 11.0, 13.38], [3.22, 5.05, 8.09], [2.16, 0.82, 8.26], [8.74, 7.5, 12.06], [2.03, 14.35, 12.75], [8.21, 5.04, 2.29], [14.0, 12.25, 14.55], [2.95, 4.19, 0.51]], "Sn": [[10.82, 2.78, 3.83], [10.14, 2.44, 14.18], [4.77, 8.77, 6.0], [12.73, 7.0, 2.37], [0.46, 7.55, 5.75]], "Te": [[7.73, 12.36, 2.19], [7.56, 2.91, 4.05], [14.23, 5.16, 14.54], [5.7, 11.39, 8.36], [3.73, 12.67, 11.28], [10.91, 7.56, 13.66], [1.34, 3.39, 11.41], [7.55, 3.88, 0.01], [1.9, 1.84, 0.48], [8.4, 4.74, 11.56], [1.63, 13.16, 8.18], [2.07, 12.96, 0.28], [10.37, 0.01, 5.44], [8.81, 10.71, 11.77], [14.24, 9.4, 14.04], [2.56, 8.0, 0.72], [4.61, 4.12, 2.5], [10.76, 4.96, 1.71], [12.86, 0.27, 14.06], [11.13, 7.92, 4.75], [7.25, 14.5, 6.04], [10.2, 7.6, 9.63], [5.86, 11.47, 0.09], [12.48, 4.63, 6.12], [14.39, 5.21, 4.04], [13.39, 11.44, 6.54], [9.71, 0.84, 1.76], [0.91, 1.93, 6.16], [4.77, 8.78, 12.06], [3.1, 6.6, 4.62], [4.12, 10.23, 3.23], [7.15, 7.89, 0.15], [0.66, 5.72, 8.31], [11.31, 12.54, 14.51], [1.55, 13.47, 4.14], [2.07, 10.01, 6.85], [14.82, 9.57, 3.1], [4.18, 4.95, 13.27], [14.79, 12.68, 11.89], [7.18, 6.64, 5.87], [6.34, 3.2, 8.25], [13.59, 2.04, 2.77], [4.47, 7.22, 8.76], [11.82, 2.73, 10.86], [5.11, 0.63, 13.64], [1.15, 9.26, 10.16], [4.9, 14.64, 2.95], [9.7, 3.84, 7.54], [7.76, 10.19, 5.54], [4.56, 0.58, 6.89], [9.09, 0.15, 12.64], [3.78, 3.35, 10.01]]}}, "density": {"method": "The volume that VASP's r²SCAN+rVV10 gave after the learned potential's quench.", "known_error": "It was about 4% under the measured density in 32 chalcogenide glasses and films.", "g_per_cm3": 5.36}, "thermal_conductivity": {"method": "Calculated by the harmonic theory of Allen and Feldman, in r²SCAN+rVV10 without spin, by our plane-wave PAW DFT code. That relaxed the cell's atoms again at its volume, to 0.003 eV/Å, and found its force constants by perturbation theory, at 300 eV and Γ. They were interpolated to 4×4×4 wavevectors. The long-ranged forces of the Born charges are left out in this cell, where the filled and empty levels at that k-point, which may be a defect's, lie within 0.5 eV, and the levels there are smeared by 0.05 eV. A mode's diffusivity sums its couplings to the others by the heat flux, and we gave that sum's delta function a Gaussian's standard deviation of 0.32 meV, which is four spacings of the lower half of the modes. The modes have Bose–Einstein statistics, and the structure is frozen at every temperature. Anharmonicity, the long free paths of sound waves, any electrons' heat and a film's interfaces are left out.", "known_error": "It usually reads low, and it failed its check on changes. For about 35 chalcogenide glasses and films at room temperature, it gave a median of about 0.75 of the measured value, and 0.6 to 1.15 for eight in ten. Most bulk selenides read about 0.7, as did Ge₂Sb₂Te₅, the best-measured film, while one laboratory's films and two Te-rich glasses mostly read high. It followed the changes among bulk Ge–Ga–Se glasses, but among like tellurides it did worse than assuming none. Other temperatures are unchecked, and many such glasses soften or crystallise below 600 K.", "at_300_k_w_per_m_k": 0.143, "along_x_y_and_z_at_300_k_w_per_m_k": [0.157, 0.146, 0.126], "by_temperature_w_per_m_k": {"100 K": 0.134, "150 K": 0.139, "200 K": 0.141, "250 K": 0.142, "300 K": 0.143, "400 K": 0.144, "500 K": 0.144, "600 K": 0.144}}, "run_times": ["r²SCAN+rVV10 relaxation, perturbation theory and Allen–Feldman sums in our DFT code (104 atoms): 3,082 s on 16 vCPUs (AMD EPYC)."]}